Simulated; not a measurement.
{"formula": "Mn3O4", "space_group": "I4_1/amd", "property": "phonon spectrum", "method": {"name": "harmonic phonons by finite displacements in r²SCAN+U", "program": "The DFT code for the forces and phonopy 4.13 for the interpolation, with our own scripts for the force constants and sums", "known_error": "In our tests of r²SCAN on magnetic insulators, mostly with a U, the highest optical frequency at Γ, without any longitudinal shift, was typically 1% from the measured one and at worst 35% (17 crystals), and the entropy, which lacks the spins' part, up to 22% too low (4)."}, "notes": ["The force constants are from frozen waves at 5 distinct wavevectors, on a superlattice that is at least 11 Å across.", "Its magnetic state has less symmetry than its space group, as has any distortion that comes with it, which can split modes, and where it makes two kinds of one named point, the softer is listed.", "The LO–TO splitting is from Born charges and ε∞ found by perturbation theory with PBEsol+U, on the crystal as relaxed in PBEsol+U, with a U of 3.9 eV on Mn, so the longitudinal modes and the highest frequency are less sure than the rest.", "The optical frequencies at Γ are without the shift of the longitudinal modes.", "The sums over the modes are given whether or not the crystal survives to each temperature, and leave out anharmonicity, thermal expansion and the spins' part.", "An instability between the calculated wavevectors could be missed, as could a weak one to a uniform strain.", "The Debye temperature is that of a Debye spectrum with the same mean frequency, and can lie far from the usual one, which rests on the sound waves.", "The dispersion's lines are in the reciprocal axes of the conventional cell, and run from Γ up to the wave that doubles the primitive cell. A point with * is interpolated, which is least sure for the lowest branches, and can make a real mode imaginary. At ζ = 0 the longitudinal modes have their shift for that direction. The moments make some equivalent directions unlike. Each line is only one of those, and its indices don't say which.", "Wavevectors q are in the reciprocal axes of the conventional cell.", "The remaining notes are on the crystal's structure and ground state.", "In our tests on oxides, the gap in r²SCAN with a U missed measured ones by 0.5 eV on average, and was about as often too wide as too narrow.", "r²SCAN+U can choose the wrong magnetic order, or give one to a crystal that really has none."], "caution": "The crystal's structure or ground state is in some doubt; see the notes after the results.", "values": {"has_imaginary_modes": false, "highest_frequency_cm-1": 675, "optical_frequencies_at_gamma_cm-1": [123, 124, 159, 168, 169, 171, 178, 188, 198, 220, 236, 246, 275, 280, 286, 297, 314, 360, 366, 369, 372, 380, 381, 390, 460, 463, 474, 478, 485, 485, 514, 558, 560, 587, 597, 598, 609, 630, 642], "highest_longitudinal_frequency_at_gamma_cm-1": 675, "frequencies_at_zone_boundary_cm-1": {"q = (1/2, 0, 1/2)": [80, 82, 115, 126, 131, 144, 171, 181, 185, 202, 205, 208, 214, 222, 268, 270, 277, 298, 306, 331, 342, 348, 358, 372, 389, 390, 427, 432, 438, 482, 498, 506, 542, 545, 551, 568, 577, 581, 603, 620, 634, 668], "q = (0, 0, 1)": [92, 92, 101, 101, 166, 166, 173, 173, 182, 182, 188, 188, 236, 236, 251, 251, 294, 294, 334, 334, 366, 366, 369, 369, 370, 370, 464, 464, 473, 473, 491, 491, 494, 494, 551, 551, 599, 599, 616, 616, 631, 631], "q = (1/2, 1/2, 0)": [110, 110, 130, 130, 157, 157, 182, 182, 190, 190, 209, 209, 227, 227, 260, 260, 284, 284, 317, 317, 319, 319, 378, 378, 390, 390, 426, 426, 456, 456, 547, 547, 555, 555, 573, 573, 577, 577, 602, 602, 616, 616]}, "dispersion_cm-1": {"(ζ, 0, 0)": {"ζ = 0": [0, 0, 0, 123, 125, 159, 168, 171, 171, 178, 188, 198, 220, 239, 251, 275, 280, 286, 297, 314, 360, 366, 370, 375, 380, 381, 390, 460, 463, 474, 478, 485, 514, 554, 558, 560, 587, 598, 609, 630, 642, 675], "ζ = 1/2*": [76, 97, 116, 121, 128, 145, 172, 179, 187, 196, 201, 205, 218, 227, 268, 272, 272, 292, 330, 330, 342, 344, 347, 373, 376, 404, 426, 432, 437, 482, 498, 506, 543, 544, 551, 570, 573, 590, 599, 620, 631, 671], "ζ = 1": [92, 92, 101, 101, 166, 166, 173, 173, 182, 182, 188, 188, 236, 236, 251, 251, 294, 294, 334, 334, 366, 366, 369, 369, 370, 370, 464, 464, 473, 473, 491, 491, 494, 494, 551, 551, 599, 599, 616, 616, 631, 631]}, "(ζ, ζ, 0)": {"ζ = 0": [0, 0, 0, 124, 124, 159, 168, 171, 172, 178, 188, 198, 220, 236, 253, 275, 280, 286, 297, 314, 360, 365, 369, 376, 380, 381, 390, 460, 463, 474, 478, 485, 514, 552, 558, 560, 587, 598, 609, 630, 642, 675], "ζ = 1/4*": [67, 82, 122, 127, 147, 154, 155, 175, 187, 189, 193, 198, 201, 227, 248, 249, 285, 311, 320, 328, 333, 355, 365, 368, 386, 390, 410, 435, 454, 498, 502, 504, 517, 557, 558, 578, 583, 584, 602, 617, 634, 662], "ζ = 1/2": [110, 110, 130, 130, 157, 157, 182, 182, 190, 190, 209, 209, 227, 227, 260, 260, 284, 284, 317, 317, 319, 319, 378, 378, 390, 390, 426, 426, 456, 456, 547, 547, 555, 555, 573, 573, 577, 577, 602, 602, 616, 616]}, "(0, 0, ζ)": {"ζ = 0": [0, 0, 0, 123, 124, 159, 168, 169, 171, 178, 190, 198, 220, 236, 246, 275, 280, 297, 314, 360, 365, 366, 369, 372, 380, 381, 459, 460, 467, 475, 478, 485, 485, 514, 558, 560, 597, 598, 602, 609, 630, 642], "ζ = 1/2*": [55, 58, 100, 117, 118, 166, 169, 169, 177, 179, 190, 201, 230, 235, 241, 269, 286, 298, 319, 353, 362, 364, 369, 371, 377, 377, 458, 464, 470, 476, 478, 488, 488, 508, 554, 556, 598, 599, 607, 615, 628, 639], "ζ = 1": [92, 92, 101, 101, 166, 166, 173, 173, 182, 182, 188, 188, 236, 236, 251, 251, 294, 294, 334, 334, 366, 366, 369, 369, 370, 370, 464, 464, 473, 473, 491, 491, 494, 494, 551, 551, 599, 599, 616, 616, 631, 631]}}, "density_of_states": {"bin_width_cm-1": 40, "percent_of_modes": [0, 1, 4, 8, 11, 9, 4, 6, 9, 9, 5, 3, 7, 6, 9, 7, 2]}, "mean_frequency_cm-1": 355, "mean_frequency_by_element_cm-1": {"Mn": 250, "O": 434}, "debye_temperature_of_the_mean_frequency_K": 681, "widest_gap_cm-1": 0, "zero_point_energy_meV_per_atom": 66.0, "vibrational_free_energy_meV_per_atom": {"50 K": 66, "100 K": 65, "200 K": 57, "298 K": 42, "600 K": -41, "1000 K": -207}, "vibrational_entropy_J_per_K_mol_atoms": {"50 K": 0.8, "100 K": 3.8, "200 K": 11.5, "298 K": 18.3, "600 K": 33.4, "1000 K": 45.6}, "isochoric_heat_capacity_J_per_K_mol_atoms": {"50 K": 2.2, "100 K": 7.2, "200 K": 15.1, "298 K": 19.2, "600 K": 23.2, "1000 K": 24.3}, "isochoric_specific_heat_at_298_K_J_per_g_K": 0.587, "mean_on_site_force_constant_N_per_m": {"Mn": 265, "O": 197}, "rms_displacement_along_one_axis_at_298_K_Å": {"Mn": 0.074, "O": 0.08}, "rms_displacement_along_one_axis_at_0_K_Å": {"Mn": 0.041, "O": 0.055}, "rms_displacement_by_axis_at_298_K_Å": {"Mn": {"c": 0.08, "perpendicular to c": 0.07}, "O": {"c": 0.089, "perpendicular to c": 0.074}}}, "measured": ["The measured heat capacity is 20.29 J/(K·mol of atoms), at 298 K (assessed by Robie and Hemingway, U.S. Geological Survey Bulletin 2131, 1995).", "The measured standard entropy is 23.44 J/(K·mol of atoms), at 298.15 K, by adiabatic calorimetry (Robie and Hemingway, Journal of Chemical Thermodynamics, 1985).", "The measured highest Raman-active phonon that isn't an LO mode is 660 cm⁻¹, at room temperature, by Raman scattering, on a single crystal (Kim et al., arXiv:1107.2329, 2011).", "A measured heat capacity is at constant pressure, and so tends to lie above one at constant volume. It also includes any share of the spins and of the conduction electrons.", "A measured entropy includes any share of the spins and of the conduction electrons, and what expansion adds, which a value at a fixed volume leaves out.", "A measured frequency includes anharmonicity, which a harmonic one leaves out, and a mode that the measurement doesn't see can lie higher.", "Measured: heat capacity 140.5 J/(mol K), or 20.07 J/(K·mol of atoms) (hausmannite, 298 K).", "Measured: heat capacity 139.66 J/(mol K) (hausmannite, 298 K).", "Measured: heat capacity 139.7 J/(mol K) (298.15 K, evaluated table of thermochemical data).", "Measured: highest zone-centre phonon 660 cm⁻¹ (tetragonal spinel, single crystal, 300 K, Raman scattering).", "Measured: standard entropy 155.6 J/(mol K) (hausmannite, 298 K).", "Measured: standard entropy 164.1 J/(mol K) (298.15 K, evaluated compilation)."], "structure": {"origin_choice": 2, "cell": {"a": 5.78, "c": 9.478}, "sites": [["Mn", "4a", 0, 0.75, 0.125], ["Mn", "8d", 0, 0, 0.5], ["O", "16h", 0, 0.0277, 0.258]], "relaxed_in": "r²SCAN+U (U = 1.7 eV on Mn)", "starting_structure": "a measured one from the Crystallography Open Database"}, "ground_state": {"method": "r²SCAN+U", "program": "dft", "energy_above_hull_meV_per_atom": 0, "magnetic_order": "antiferromagnetic"}, "notes_on_the_results": {"notes": ["The zone's boundary is listed only where a wave doubles the cell. The softest mode there has 71% of its kinetic energy on Mn and 29% on O, and moves the atoms mostly perpendicular to c. Mn moves furthest.", "The spectrum has no gap wider than 6 cm⁻¹.", "The forces are those of its calculated antiferromagnetic order at 0 K.", "The remaining notes are on the crystal's structure and ground state.", "In its magnetic order, a distortion strains the crystal by up to 0.5% and shifts atoms by up to 0.02 Å, which is averaged out in the structure that is given."]}, "run_times": {"this_property": ["r²SCAN+U single point, 98 runs (spin-polarised): from 25 s (14 atoms, 6×6×6 k-mesh) to 2.5 min (28 atoms, 108 k-points) on 16 vCPUs, summing to 1.7 h.", "PBEsol+U single point, 5 runs (14 atoms, spin-polarised): from 7 s (32 k-points, light settings) to 24 s (245 k-points) on 4 vCPUs, summing to 72 s.", "PBEsol+U search for the lowest filling of the orbitals, 2 runs (14 atoms, 16 k-points, spin-polarised, light settings): 5 to 6 s each on 4 vCPUs.", "PBEsol+U relaxation (14 atoms, 4×4×4 k-mesh, spin-polarised, 5 steps): 17 s on 4 vCPUs (Intel Xeon 6975P-C).", "PBEsol+U single point with band energies, 3 runs (14 atoms, 245 k-points, spin-polarised): from 43 s (bands at 74 k-points) to 63 s (bands at 100 k-points) on 4 vCPUs (Intel Xeon 6975P-C), summing to 2.7 min.", "PBEsol+U DFPT permittivity and Born charges with their ground state (14 atoms, 144 k-points, 288-point k-mesh for the field's response in a reduced basis, spin-polarised): 2.2 min on one H100 GPU.", "phonopy, phonon spectrum and thermal properties from given force constants (14 atoms): 4 s on 4 vCPUs (AMD EPYC).", "phonopy, phonon density of states from given force constants (14 atoms): 2 s on 4 vCPUs (AMD EPYC).", "phonopy, phonon dispersion from given force constants (14 atoms): 2 s on 4 vCPUs (AMD EPYC).", "Together these used 28 vCPU-hours and 2.2 min of an H100."]}}